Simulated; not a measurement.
{"formula": "VSe2", "space_group": "P-3m1", "property": "band gap", "method": {"name": "HSE06, without phonons or spin–orbit coupling", "program": "dft", "known_error": "In our tests HSE06 left no gap in two magnets that are measured to have one of about 1 eV or more."}, "notes": ["The calculation keeps the crystal's symmetry, so it could miss a gap that needs orbitals or charges to order, or atoms to pair.", "The remaining notes are on the crystal's structure and ground state.", "Without a U, r²SCAN+rVV10 can turn an insulating sulfide or selenide with moments into a metal, as r²SCAN did GaV₄S₈ in our tests, though most such metals had no gap in HSE06 either.", "r²SCAN+rVV10 can give a metal moments that are too large, or that the real one lacks, and can choose the wrong order."], "caution": "The crystal's structure or ground state is in some doubt; see the notes after the results.", "values": {"band_gap_eV": 0.0}, "structure": {"cell": {"a": 3.407, "c": 6.127}, "sites": [["V", "1a", 0, 0, 0], ["Se", "2d", "1/3", "2/3", 0.2498]], "relaxed_in": "r²SCAN+rVV10", "starting_structure": "a calculated one from the Materials Project"}, "ground_state": {"method": "r²SCAN+rVV10", "program": "dft", "energy_above_hull_meV_per_atom": 11, "band_gap_eV": 0.0, "magnetic_order": "ferromagnetic", "kind_of_order_is_decided_in_this_method": false}, "notes_on_the_results": {"notes": ["It isn't counted as a half-metal in HSE06: the majority spin has a gap of 0.70 eV, but the Fermi level lies at or beyond its upper edge.", "The remaining notes are on the crystal's structure and ground state.", "Another structure of this formula, one built by analogy with a form of TaSe₂, in space group R3m, lies 5 meV per atom below the crystal.", "The magnetic order is undecided, since the lowest states are too close to rank with confidence."]}, "run_times": {"this_property": ["HSE06 single point with band energies, 2 runs (3 atoms, 288 k-points, bands at 4 k-points, spin-polarised): 48 to 75 s each on 16 vCPUs.", "PBEsol+U single point, 5 runs (3 atoms, 75 k-points, spin-polarised): 2 to 20 s each on 4 vCPUs (AMD EPYC), summing to 33 s.", "PBEsol+U search for the lowest filling of the orbitals (3 atoms, 75 k-points, spin-polarised, light settings): 7 s on 4 vCPUs (AMD EPYC).", "Together these used 35 vCPU-minutes."]}}